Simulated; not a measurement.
{"formula": "Sr2LaAg", "space_group": "P4mm", "property": "relaxed structure and formation energy", "method": {"name": "r²SCAN", "program": "dft", "known_error": "On alloys and other crystals with few anions or none in our tests, it missed measured formation enthalpies by 0.05 eV per atom and volumes by 1.5% on average. Its competing phases and elements may have used any of our builds. Put on one zero, their energies agreed within 0.13 meV per atom in nine of ten, but about one magnetic run in fifty ended in another state."}, "notes": ["A learned potential took the relaxation's first steps, and DFT finished it. No distortion of lower symmetry was looked for, except any that an order of spins or orbitals brings, so the crystal may be unstable against one.", "The hull is built from a list of measured and predicted phases of these elements, in the same method. Most of those were relaxed by a learned potential and then loosely by DFT, which in a few left the potential's cell as it was.", "In our tests the cohesive energies of 22 transition metals missed by 0.4 eV per atom on average, and a compound carries its elements' errors in proportion.", "The states at the Fermi level are averaged over about 0.1 eV.", "A label such as Sr1 counts that element's sites, in the structure's order.", "The formation energy is relative to fcc Sr (ferromagnetic in r²SCAN, unlike the real metal; the moments lower that metal by about 8 meV per Sr atom), double hcp La and fcc Ag.", "Our list of phases has no other structure of this formula, so none was compared.", "r²SCAN can give a metal moments that are too large, or that the real one lacks, and can choose the wrong order."], "caution": "Some of these results are doubtful; see the notes after them.", "values": {"formation_energy_eV_per_atom": -0.089, "energy_above_hull_meV_per_atom": 58, "cohesive_energy_eV_per_atom": 2.69, "band_gap_eV": 0.0, "states_at_fermi_level_per_eV_per_atom": 0.8, "unenhanced_sommerfeld_coefficient_mJ_per_K2_per_mol_of_atoms": 1.89, "density_g_per_cm3": 4.41, "volume_Å3_per_atom": 39.69, "magnetic_order": "ferromagnetic", "kind_of_order_is_decided_in_this_method": false, "net_moment_μB_per_formula_unit": 0.67, "dimensions_of_bonding": 3, "is_polar": true, "nearest_neighbours_Å": {"La–Ag": 3.26, "Sr–Ag": 3.44, "Sr–Sr": 3.94}, "neighbours": {"Sr1": "4 Ag at 3.44 Å, 1 La at 3.71 Å and 8 Sr (4 at 3.94 and 4 at 4.48 Å)", "Sr2": "8 Sr (4 at 3.94 and 4 at 4.48 Å) and 4 La at 4.10 Å", "La": "4 Ag at 3.26 Å, 5 Sr (1 at 3.71 and 4 at 4.10 Å) and 4 La at 3.94 Å", "Ag": "4 La at 3.26 Å and 4 Sr at 3.44 Å"}, "shortest_distances_of_other_pairs_Å": {"Ag–Ag": 3.94}, "energy_above_that_mixture_meV_per_atom": 58}, "structure": {"cell": {"a": 3.942, "c": 10.216}, "sites": [["Sr", "1a", 0, 0, 0], ["Sr", "1b", 0.5, 0.5, 0.3432], ["La", "1a", 0, 0, 0.6372], ["Ag", "1b", 0.5, 0.5, 0.8026]], "relaxed_in": "r²SCAN", "before_relaxation": {"source": "a calculated one from the Alexandria database", "space_group": "P4mm", "cell": {"a": 3.939, "c": 10.126}, "sites": [["Sr", "1a", 0, 0, 0], ["Sr", "1b", 0.5, 0.5, 0.332], ["La", "1a", 0, 0, 0.6329], ["Ag", "1b", 0.5, 0.5, 0.8012]]}}, "notes_on_the_results": {"notes": ["A rougher run with slight opposed spins ended close enough in energy to parallel spins that those may not be the lowest, so the kind of order isn't decided.", "In its magnetic order, a distortion strains the crystal by up to 0.2% and shifts atoms by up to 0.08 Å, which is averaged out in the structure that is given."]}, "run_times": {"relaxation_and_ground_state": ["The learned potential PET-MAD, first guess at the structure, which DFT may not use (4 atoms): 15 s on 4 vCPUs (Intel Xeon).", "r²SCAN single point, 10 runs: from 19 s (4 atoms, 294 k-points, light settings) to 5.5 min (8 atoms, 150 k-points, spin-polarised, light settings) on 4 vCPUs (Intel Xeon), summing to 20 min.", "r²SCAN relaxation, 2 runs (4 atoms, 256 k-points): 42 s (5 steps) and 5.3 min (spin-polarised, 10 steps) on 4 vCPUs (Intel Xeon).", "r²SCAN relaxation, 5 runs: from 29 s (4 atoms, 1,296 k-points, 4 steps) to 2.6 min (4 atoms, 1,600 k-points, spin-polarised, 8 steps) on 16 vCPUs, summing to 7.0 min.", "r²SCAN single point with band energies (8 atoms, 800 k-points, bands at 160 k-points, spin-polarised): 90 s on 16 vCPUs (AMD EPYC).", "Together these used 4.1 vCPU-hours."]}}